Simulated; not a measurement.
{"formula": "K3Cu2NiF9", "space_group": "C2", "property": "magnetic ordering temperature, exchange couplings and magnons", "method": {"name": "r²SCAN+U (U = 3 eV on Cu and 2.4 eV on Ni) fit to collinear orders' energies, with a classical Monte Carlo", "program": "The DFT code and UppASD 6.0.2", "known_error": "On oxides and fluorides with a U it was mostly too low, and came within a quarter of the measured ordering temperature for 7 of 9 in our first test but only 1 of 11 in a second, where it gave 0.1 to 2 times the measured one, and it was far too high for a ferromagnetic iodide."}, "notes": ["The couplings are from the energies of collinear orders, with the relaxed crystal held. 22 runs were made, in cells of up to 60 atoms. The k-meshes have 12 to 24 points.", "The Curie–Weiss temperature is much rougher than an ordering temperature, and can have the wrong sign where couplings compete.", "With a U the couplings and magnons may still be too strong. Classical spins order too low, which can hide that in the temperature.", "The remaining notes are on the crystal's structure and ground state.", "In our tests on five chlorides and bromides, the gap in r²SCAN with a U was up to 1.5 eV too narrow. We have tested no fluoride, whose gap may be several eV too narrow.", "r²SCAN+U can choose the wrong magnetic order, or give one to a crystal that really has none.", "Where Cu is beyond divalent, the gap and the moments can be false: r²SCAN with a U gave both to LaCuO₃, whose films are paramagnetic metals (Wang et al., arXiv:2504.07369, 2025).", "With a U, an order of the d orbitals can distort a crystal far more than it really does."], "caution": "The crystal's structure or ground state is in some doubt; see the notes after the results.", "values": {"neel_temperature_K": null}, "structure": {"cell": {"a": 9.786, "b": 5.747, "c": 6.987, "beta": 90.95}, "sites": [["K", "2a", 0, 0, 0], ["K", "4c", 0.1674, 0.5155, 0.6661], ["Cu", "4c", 0.1647, 0.5045, 0.169], ["Ni", "2b", 0, 0.0216, 0.5], ["F", "2a", 0, 0.4864, 0], ["F", "4c", 0.0786, 0.7826, 0.3344], ["F", "4c", 0.0847, 0.2765, 0.3346], ["F", "4c", 0.1696, 0.0204, 0.6647], ["F", "4c", 0.243, 0.7218, 0.0013]], "relaxed_in": "r²SCAN+U (U = 3 eV on Cu and 2.4 eV on Ni)", "starting_structure": "a calculated one from the Alexandria database"}, "ground_state": {"method": "r²SCAN+U", "program": "dft", "energy_above_hull_meV_per_atom": 10, "magnetic_order": "antiferromagnetic"}, "notes_on_the_results": {"notes": ["Without a U, this fit gave KCuF₃ five times its measured temperature, so with spins on Cu none of the figures below is given as a value.", "They are fitted to E = −Σ J e·e over pairs of unit vectors, so a positive J favours parallel spins. There are 16 couplings, out to 6.9 Å, which take in those of longer bonds. Of the couplings, 1 is too small to tell from none, and taken as none. The fit misses the energies by 0.02 meV per spin, where those energies span 42 meV per spin. The spins are Cu 1.0 and Ni 2.0 μB, by the orders' net moments.", "The chief couplings in meV, each with the first atom's number of such neighbours and how their spins lie: Cu–Cu −8.9 (1 at 3.96 Å, opposed), +1.1 (2 at 4.09 Å, opposed), −1.3 (2 at 5.68 Å, parallel), +0.34 (2 at 5.68 Å, parallel), −0.23 (1 at 5.68 Å, parallel), +0.05 (2 at 5.75 Å, parallel); Cu–Ni −14.7 (1 at 3.98 Å, opposed), −13.2 (1 at 3.98 Å, opposed), −0.6 (1 at 4.11 Å, opposed), −0.12 (1 at 5.65 Å, parallel), −1.1 (1 at 5.75 Å, parallel), +0.08 (1 at 5.75 Å, parallel), +0.21 (1 at 6.91 Å, opposed); Ni–Ni −0.45 (4 at 5.67 Å, parallel), −0.22 (2 at 5.75 Å, parallel).", "All of one atom's couplings add up to: Cu +31.8, Ni +52.1 meV. In such a sum each counts as positive where it favours this order. In the model, parallel spins lie 42 meV per spin above this order, with the structure held.", "In the model this order is stable against every small turn, so no spiral, canting or other order lies lower.", "In a classical Monte Carlo (UppASD) it orders at 69 K, against 154 K in mean field. The Curie–Weiss temperature is −169 K for these classical spins.", "Magnons, by UppASD's linear spin-wave theory without anisotropy: their band is 66 meV wide, and long waves travel at 24 km/s in the fastest direction and 7.2 in the slowest.", "With the same couplings, quantum spins that all had one S would have mean-field and Curie–Weiss temperatures (S + 1)/S times as large as these classical ones. But the model's moments differ in size, and if the real spins do too, no such factor holds.", "The remaining notes are on the crystal's structure and ground state.", "The crystal's relaxation began in space group P-3m1 with 15 atoms in the primitive cell, and didn't keep that symmetry.", "In rougher runs, whose k-points may differ, another magnetic order lies only 2.5 meV per Cu or Ni atom above the one that is given, and has a gap in r²SCAN+U that is about 0.3 eV narrower."]}, "run_times": {"this_property": ["r²SCAN+U single point, 22 runs (spin-polarised): from 7 s (30 atoms, 24 k-points) to 2.5 min (60 atoms, 16 k-points) on 16 vCPUs, summing to 15 min.", "UppASD, classical Heisenberg Monte Carlo temperature scan with the model's ground state and spin waves (6 spins and 54 couplings per cell, supercells of some thousands of spins): 16 s on 16 vCPUs (Intel Xeon).", "Together these used 4.2 vCPU-hours."]}}